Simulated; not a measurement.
{"formula": "Nb2CAs", "space_group": "P6_3/mmc", "property": "the optical frequencies, with the atoms that move in each", "method": {"name": "lattice dynamics at Γ, starting from the crystal as relaxed in PBE", "program": "our DFT code", "run_in": "PBE", "as_run": ["Our DFT code calculated the vibrations at Γ by perturbation theory in PBE, for the relaxed crystal."], "in_general": "The harmonic frequencies at the zone centre of the primitive cell are calculated in the ground state's own method and magnetic order, for a metal or an insulator. They leave out the longitudinal shift, anharmonicity and the rest of the zone, so they can't show that a crystal is stable. Against 15 or more crystals' measurements, r²SCAN's and HSE06's highest frequency was typically 2 or 3% off, more if soft. Our DFT code gives the force constants, or VASP the forces on displaced atoms, from which our own scripts take them. The scripts impose the crystal's symmetry and the acoustic sum rule, and find the modes."}, "notes": ["Our DFT code calculated the vibrations at Γ by perturbation theory in PBE, for the relaxed crystal."], "values": {"lowest_optical_vibration_at_Γ_in_cm⁻¹": 109, "highest_vibration_at_Γ_without_the_longitudinal_shift_in_cm⁻¹": 601}, "structure": {"cell": {"a": 3.333, "c": 12.007}, "sites": [["Nb", "4f", "1/3", "2/3", 0.594], ["C", "2a", 0, 0, 0], ["As", "2c", "1/3", "2/3", 0.25]], "relaxed_in": "PBE", "starting_structure": "a calculated one from the Materials Project"}, "notes_on_the_results": {"notes": ["Optical vibrations at Γ in cm⁻¹, each with the element that has the largest share of its kinetic energy: 109 (×2, 94% Nb), 130 (×2, 68% As), 147 (97% Nb), 187 (63% As), 192 (×2, 100% Nb), 196 (×2, 73% As), 229 (×2, 68% Nb), 249 (71% As), 276 (100% Nb), 281 (63% Nb), 529 (96% C), 530 (97% C), 592 (×2, 94% C), 601 (×2, 94% C).", "Each element's frequency in cm⁻¹, if one of its atoms moved in every primitive cell, all in step, with the other atoms held, as a root mean square over sites and directions: Nb 199, C 560 and As 188. That leaves out the forces between an atom and its own copies, the nearest 3.3 Å away, so an atom that moved alone could be far faster. The root mean square of all the frequencies at Γ, with the three acoustic ones as zero, is 327 cm⁻¹."]}, "run_times": {"this_calculation": ["Our DFT code, PBE DFPT Γ-point phonons with their ground state (8 atoms, 900 k-points): 40 s on 16 vCPUs (AMD EPYC)."]}}